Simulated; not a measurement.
{"formula": "BaCO3", "space_group": "Pmmn", "property": "point defect", "of": {"defect": "Cl on O's site", "site": ["O", "4e", 0.25, 0.5486, 0.6342]}, "method": {"name": "r²SCAN supercell at one k-point, searched from several starting structures in PBEsol, relaxed in VASP, given its energies by single points in our DFT code, corrected for its size, and set against HSE06's band edges", "program": "VASP 6.6.1 for the supercells' structures, with our DFT code for their energies, our DFT code for the band edges and the permittivity, and pydefect 0.10.1 for the correction", "known_error": "Twenty donors' levels were 0.15 eV from measured ones on average, but the seven deeper than 0.1 eV were 0.4 off and the worst 1.4; formation energies were 0.5 eV off for Schottky and Frenkel pairs, nearly all in halides, and a like calculation of neutral oxygen vacancies was 0.8 eV off. All those tests but the oxygen vacancies' had VASP's energies for the supercells, and not our DFT code's. The cells weren't relaxed again in our DFT code, which would usually change the energies only slightly. A capture's relaxation and emission peak are more sensitive to that."}, "notes": ["A charge more negative than −1 would be unusual for this defect, and isn't counted. Its last electrons may be trapped on the host's atoms beside it. Whether a charge more negative than −1 is stable isn't known, since that turns on an energy that this method can't give.", "Cl₂ and O₂ are taken as no richer than at 1000 K and 1 bar, and all else is at 0 K.", "The remaining notes are on the crystal's structure and ground state.", "The gap in r²SCAN is typically 20 to 30% too narrow, by our tests."], "caution": "Some of these results are doubtful; see the notes after them.", "values": {"host_band_gap_eV": 6.47, "stable_charges": [1, 0, -1], "further_charges_may_be_stable": true, "transition_levels": [{"charges": "+1/0", "above_valence_band_eV": 3.55, "below_conduction_band_eV": 2.93}, {"charges": "0/-1", "above_valence_band_eV": 3.91, "below_conduction_band_eV": 2.56}], "formation_energy_with_fermi_level_at_valence_band_top_eV": {"+1": 0.11, "0": 3.65, "-1": 7.56}, "formation_energy_with_fermi_level_in_mid_gap_eV": 3.34, "growth_for_these_energies": {"favours_the_defect": "most", "chemical_potentials_from_elements_at_0_K_eV": {"Cl": -1.57, "O": -2.05}, "in_equilibrium_with": ["elemental C", "solid CO₂ from the Materials Project", "solid Ba₃(CO₃)Cl₄ from the Materials Project"]}, "unpaired_electrons": {"+1": 0, "0": 1, "-1": 0}, "capture_of_a_carrier": {"charge_before": 0, "captures": "hole", "zero_phonon_line_eV": 3.55, "relaxation_energy_eV": 2.35, "mean_phonon_energy_meV": 72, "huang_rhys_factor": 32.6, "classical_barrier_to_nonradiative_capture_eV": 0.15, "emission_peak_if_radiative_eV": 1.2, "emission_width_at_300_K_eV": 1.03}}, "structure": {"origin_choice": 2, "cell": {"a": 5.188, "b": 5.539, "c": 4.627}, "sites": [["Ba", "2a", 0.25, 0.25, 0.1226], ["C", "2b", 0.25, 0.75, 0.4952], ["O", "2b", 0.25, 0.75, 0.216], ["O", "4e", 0.25, 0.5486, 0.6342]], "relaxed_in": "r²SCAN", "starting_structure": "a calculated one from the Materials Cloud three-dimensional crystals database, as copied in the data set Massive Atomic Diversity"}, "ground_state": {"method": "r²SCAN", "program": "our DFT code", "energy_above_hull_meV_per_atom": 47, "magnetic_order": "none"}, "notes_on_the_results": {"notes": ["Charges from +1 to −3 were calculated, in a supercell of 80 atoms whose images lie 10.8 Å apart. There, at one mean-value k-point, away from Γ, VASP relaxed 18 defect structures with PBEsol, and then, with r²SCAN, the best at each charge that the defect held. A relaxation stops, often at its first step in the second functional, once it is predicted to gain under 4 meV more in the first or 8 meV in the second, and that gain is counted. One that runs out of steps may have up to 50 meV left. The size correction (after Kumagai and Oba) uses a static permittivity of 10.7 to 15.8 by axis. Of two sites it is on the one that is lowest at a charge of +1, by 0.01 eV in PBEsol. Its other charges were started only there, and on another site its levels may differ.", "Aligned by the mean electrostatic potential, HSE06's valence-band top lies 0.89 eV below r²SCAN's, and its conduction-band bottom 0.40 eV above r²SCAN's, whose gap is 5.19 eV with the supercell's settings. Unless it is said below, a deep level stays put while those edges move, so its depth changes by that edge's shift.", "The formation energies and levels are from single points in our DFT code with r²SCAN, at the same k-point, on the structures that VASP relaxed: the perfect cell's and the defect's at charges of +1, 0, −1, −2 and −3. The elements' energies are our DFT code's too, as the chemical potentials are. The structures, the spins, the orbitals that decide which states count and the relaxation that follows a capture are VASP's. So are r²SCAN's own gap and band edges above, and the energy by which the perfect crystal traps a carrier, which therefore compares only roughly with the energies here.", "At a charge of +1, it has 1 C at 1.84 Å, where O had 1 C at 1.29 Å. At a charge of 0, with one unpaired electron and 49% of the atoms' spin on one C, it has 3 C at 2.29 to 3.20 Å and 4 Ba at 2.83 to 3.29 Å, where O had 3 C at 1.29 to 3.13 Å and 4 Ba at 2.80 to 3.04 Å, and lies 0.4 Å off the site. At a charge of −1, it has 2 C at 2.48 to 2.93 Å, 4 Ba at 2.76 to 3.22 Å and 6 O at 2.90 to 3.02 Å, where O had 1 C at 1.29 Å, 5 O at 2.23 to 3.15 Å and 4 Ba at 2.80 to 3.04 Å, and lies 0.6 Å off the site, and one C atom has moved 0.8 Å away from the defect's site. At a charge of −2, with one unpaired electron and 44% of the atoms' spin on one C, it has 3 C at 2.72 to 3.15 Å, 4 Ba at 2.75 to 3.05 Å and 8 O at 2.82 to 3.16 Å, where O had 3 C at 1.29 to 3.13 Å, 7 O at 2.23 to 3.15 Å and 4 Ba at 2.80 to 3.04 Å, and lies 0.6 Å off the site, and one C atom has moved 0.9 Å away from the defect's site. At a charge of −3, it has 3 C at 2.57 to 3.06 Å, 4 Ba at 2.82 to 3.12 Å and 8 O at 2.93 to 3.12 Å, where O had 3 C at 1.29 to 3.13 Å, 7 O at 2.23 to 3.15 Å and 4 Ba at 2.80 to 3.04 Å, and lies 0.6 Å off the site, and one C atom has moved 0.9 Å away from the defect's site.", "At a charge of 0 the defect can capture a hole from the valence-band top, which frees 3.55 eV. The atoms then move, by 4.8 amu^½ Å in mass-weighted distance, and give 2.35 eV to phonons, so the emission peaks at 1.20 eV. Of that relaxation, 0.44 eV is the correction for the cell's size, mostly for the ions' polarisation beyond it. The motion and its forces are only those within the cell. By the forces that set off that motion, the phonons' mean energy is 72 meV, and so the Huang–Rhys factor is 33. That makes the band 0.97 eV wide at half its height in the cold, and 1.03 eV at 300 K. The two states' parabolas cross 0.15 eV up, which is the classical barrier to capture without light. Any error in HSE06's gap passes into these energies. Stiff modes rule the phonons' mean energy, so the Huang–Rhys factor is a lower bound. The hole is taken from its band's edge, though by this method it first traps itself in this crystal, by 0.76 eV, which would lower the zero-phonon line by as much. In our tests in GaN, this method's emission peaks were 0.15 to 0.9 eV too low.", "These numbers aren't settled, and are only for information. With the Fermi level at the valence-band top, the formation energy came out at 13.23 eV at a charge of −2 and 18.96 eV at −3. Counted from the valence-band top, the runs put the level (−1/−2) at 5.67 eV and the level (−2/−3) at 5.72 eV.", "Only the nearest neighbours are listed, so longer bonds may be left out. HSE06 often makes so wide a gap too narrow, by a few tenths of an eV or, in the widest, by over 2 eV, so levels may lie further from one edge or both than is given, and one just inside the true gap may be missed. The edges' error also passes into the formation energies of charged states, and of those with a shallow or localised carrier.", "The remaining notes are on the crystal's structure and ground state.", "The crystal lies 47 meV per atom above another structure of this formula, a measured one (COD 9013804) in space group Pnma."]}, "run_times": {"this_property": ["Our DFT code, r²SCAN single point (10 atoms, 72 k-points): 6 s on 4 vCPUs (AMD EPYC).", "Our DFT code, HSE06 single point with band energies (10 atoms, 36 k-points, bands at 4 k-points): 25 s on 16 vCPUs (AMD EPYC).", "Our DFT code, r²SCAN single point with band energies (10 atoms, 192 k-points, bands at 4 k-points): 10 s on 4 vCPUs (AMD EPYC).", "Our DFT code, r²SCAN DFPT Γ-point phonons, permittivity and Born charges with their ground state (10 atoms, 72 k-points, further k-points of its own for the field's response): 20 s on 16 vCPUs (AMD EPYC).", "pydefect, finite-size charge corrections, 23 runs: 2 to 6 s each on 4 vCPUs, summing to 68 s.", "Our DFT code, r²SCAN single point, 6 runs (80 atoms, 1 k-point): from 26 s to 93 s (spin-polarised) on 4 vCPUs (Intel Xeon), summing to 5.7 min.", "Its runs, timed or not, include those on the perfect crystal, and any on an element, but not those behind its hull of competing phases."]}}